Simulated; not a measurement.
{"material": "amorphous Si₉₁B₉ oxynitride with 71% N", "family": "silicate glasses and oxynitrides", "design": {"base": "Si", "second": "B", "second_percent": 9, "third": null, "third_percent": 0, "fourth": null, "fourth_percent": 0, "nitrogen": 71}, "nominal_atomic_percent": {"B": 3.68, "N": 41.94, "O": 17.13, "Si": 37.25}, "method": "One cell of this glass, which learned potentials quenched from the melt and DFT then relaxed. One cell's values scatter about the glass's. Springs kept the hot anions from pairing. So fast a quench leaves more disorder than a real glass has, and the composition may really crystallise or unmix. VASP then calculated the cells in r²SCAN+rVV10 at one k-point, without spin. A learned potential proposes how the ions follow a strain or a field, and directions in which it slides are pinned. That can leave one cell's modulus a fifth too high. The moduli are Voigt's averages, an upper bound. Neighbours are counted within 1.32 times the cation's usual distance to its three nearest anions, and their means are over the cations. The mean bond length averages each kind of bond's median. The formation energy is from the elements' crystals and molecules, with no correction. The electrons' responses are plain r²SCAN's. The spectrum is of independent electrons on a finer mesh, with the empty bands raised by HSE06's shift. Tauc's line is fitted where α is 30,000 to 200,000 per cm, and no gap is given where it ends well below the cells' lowest transitions. The index is at 633 nm, from ε∞ in a finite field, with that spectrum's dispersion.", "check_against_measurements": {"summary": "Against measurements on dense films and bulk glasses of oxides and oxynitrides, this method's mean error, and its root-mean-square error in a change, were: density 1% low and 5% (45 cases); Young's modulus 18% low and 21% (29 cases); index 1% high and 3% (34 cases); dielectric constant κ 3% low and 37% (76 cases); Tauc gap 13% low and 23% (31 cases, and 1 with no value). Over amorphous materials of all sorts, they were 1% high and 2% for 50 bond lengths, and 1% high and 13% for 53 coordination numbers. No formation energy or thermal conductivity was compared.", "properties": {"density": {"bar": "met", "least_change_taken_as_resolved": "12%"}, "Young's modulus": {"bar": "missed, with an error in a change of 21% (23% among films), against a bar of 11% and 64% for predicting no change", "least_change_taken_as_resolved": "26%"}, "refractive index": {"bar": "missed, with an error in a change of 4.1% among films, against a bar of 3.5% and 19% for predicting no change", "least_change_taken_as_resolved": "7%"}, "dielectric constant κ": {"bar": "missed, with an error in a change of 37% (45% among films), against a bar of 15% and 90% for predicting no change", "least_change_taken_as_resolved": "57%"}, "Tauc gap": {"bar": "missed, with an error in a change of 23%, against a bar of 9% and 39% for predicting no change", "least_change_taken_as_resolved": "26%"}, "mean bond length": {"bar": "missed, with an error in a change of 2.7% among films, against a bar of 2% and 22% for predicting no change", "least_change_taken_as_resolved": "4%"}, "mean coordination number": {"bar": "missed, with an error in a change of 13% (15% among films), against a bar of 10% and 69% for predicting no change", "least_change_taken_as_resolved": "17%"}}}, "caution": "Some of these results are doubtful; see the notes after them.", "atoms_in_the_cell": {"B": 4, "N": 42, "O": 17, "Si": 37}, "density_g_per_cm3": 3.061, "youngs_modulus_gpa": 240.496, "mean_coordination": 3.951, "mean_bond_length_angstrom": 1.698, "formation_energy_ev_per_atom": -1.499, "static_dielectric_constant": 7.683, "refractive_index": 1.949, "tauc_gap_ev": 4.663, "bulk_modulus_gpa": 157.407, "shear_modulus_gpa": 96.557, "electronic_dielectric_constant": 3.704, "hse06_gap_between_levels_at_gamma_ev": 4.67, "failures": [], "structure_from_the_learned_potential": {"cubic_cell_side_angstrom": 10.181, "positions_angstrom": {"B": [[1.214, 0.311, 0.567], [8.646, 5.938, 3.669], [8.192, 2.99, 7.484], [4.058, 5.396, 8.248]], "N": [[7.572, 6.712, 4.354], [4.263, 7.373, 4.733], [5.749, 9.181, 6.813], [5.831, 7.935, 2.196], [0.9, 8.369, 8.225], [5.237, 0.277, 0.704], [1.264, 6.401, 0.067], [8.357, 6.132, 2.22], [9.545, 5.216, 4.541], [3.003, 8.64, 10.158], [3.26, 6.711, 2.094], [9.021, 7.197, 9.717], [9.014, 9.813, 8.917], [1.627, 6.419, 4.886], [9.238, 4.516, 0.327], [6.473, 3.118, 0.46], [3.773, 9.389, 2.688], [9.709, 8.051, 3.485], [1.364, 4.675, 2.365], [0.303, 5.462, 7.659], [4.041, 4.296, 1.194], [5.855, 8.511, 9.403], [5.913, 5.254, 2.687], [1.805, 4.001, 9.673], [8.578, 2.456, 8.735], [0.319, 9.458, 1.096], [6.612, 5.834, 0.127], [8.888, 1.744, 0.876], [1.403, 3.414, 5.105], [9.237, 3.287, 6.492], [3.553, 4.437, 3.989], [0.974, 1.073, 9.539], [9.678, 8.247, 5.976], [6.789, 3.468, 7.274], [3.019, 5.321, 7.165], [3.276, 7.935, 6.961], [5.729, 1.274, 8.335], [6.41, 1.397, 5.549], [3.977, 6.366, 9.411], [0.713, 0.756, 6.838], [1.524, 9.339, 4.05], [3.283, 0.085, 8.165]], "O": [[5.568, 6.011, 7.738], [8.418, 0.168, 6.676], [1.702, 2.802, 7.51], [3.868, 2.093, 10.029], [2.917, 1.666, 3.863], [8.009, 5.744, 6.834], [4.327, 4.065, 8.685], [9.701, 0.646, 3.235], [5.508, 2.878, 3.643], [8.162, 2.698, 3.531], [7.852, 9.105, 1.062], [3.869, 10.043, 5.26], [7.015, 0.795, 2.808], [5.78, 4.958, 5.399], [7.313, 9.225, 4.675], [2.308, 0.701, 1.307], [4.154, 2.7, 6.115]], "Si": [[5.621, 6.822, 9.277], [9.423, 1.167, 9.469], [3.081, 5.025, 2.422], [1.709, 4.481, 7.955], [0.986, 4.872, 4.127], [5.624, 2.243, 6.837], [3.009, 6.571, 5.915], [6.744, 1.92, 3.974], [5.268, 4.437, 3.985], [9.78, 9.506, 7.263], [8.519, 1.44, 2.495], [8.479, 8.119, 4.692], [0.262, 9.432, 2.843], [7.003, 10.065, 6.016], [1.893, 1.117, 8.106], [9.153, 8.829, 0.096], [2.863, 6.998, 0.408], [4.258, 7.795, 3.012], [2.972, 0.038, 3.941], [5.162, 9.815, 8.317], [3.089, 2.96, 4.832], [5.473, 1.764, 10.007], [0.744, 7.943, 4.75], [3.416, 3.619, 9.973], [0.326, 6.874, 8.837], [0.776, 4.824, 0.678], [2.571, 8.689, 8.382], [8.21, 3.116, 0.104], [6.557, 5.06, 6.788], [8.334, 5.975, 0.539], [0.505, 2.406, 6.253], [6.24, 9.036, 0.89], [5.744, 4.594, 1.094], [4.403, 8.663, 5.897], [6.836, 6.697, 2.804], [9.384, 5.035, 6.329], [3.59, 9.892, 1.075]]}}, "structure_relaxed_by_dft": {"cubic_cell_side_angstrom": 10.177, "positions_angstrom": {"B": [[1.209, 0.308, 0.57], [8.644, 5.93, 3.668], [8.19, 2.984, 7.479], [4.051, 5.39, 8.248]], "N": [[7.572, 6.712, 4.356], [4.265, 7.371, 4.726], [5.756, 9.178, 6.816], [5.83, 7.93, 2.187], [0.903, 8.364, 8.226], [5.234, 0.272, 0.695], [1.263, 6.397, 0.07], [8.35, 6.133, 2.216], [9.542, 5.212, 4.544], [2.997, 8.65, 10.162], [3.261, 6.707, 2.091], [9.018, 7.186, 9.707], [9.017, 9.804, 8.906], [1.632, 6.417, 4.883], [9.232, 4.51, 0.327], [6.463, 3.117, 0.449], [3.787, 9.392, 2.693], [9.706, 8.042, 3.493], [1.362, 4.67, 2.365], [0.309, 5.456, 7.657], [4.035, 4.289, 1.195], [5.844, 8.505, 9.395], [5.906, 5.255, 2.682], [1.8, 3.997, 9.673], [8.564, 2.446, 8.732], [0.312, 9.45, 1.091], [6.606, 5.83, 0.129], [8.879, 1.745, 0.876], [1.405, 3.411, 5.102], [9.242, 3.281, 6.497], [3.551, 4.436, 3.986], [0.98, 1.072, 9.538], [9.673, 8.245, 5.983], [6.788, 3.473, 7.267], [3.023, 5.32, 7.157], [3.27, 7.935, 6.949], [5.724, 1.28, 8.331], [6.406, 1.403, 5.548], [3.974, 6.37, 9.405], [0.718, 0.756, 6.843], [1.529, 9.335, 4.044], [3.291, 0.083, 8.151]], "O": [[5.573, 6.012, 7.732], [8.418, 0.187, 6.675], [1.724, 2.8, 7.505], [3.856, 2.078, 10.026], [2.92, 1.665, 3.864], [8.012, 5.746, 6.832], [4.316, 4.057, 8.687], [9.691, 0.633, 3.235], [5.506, 2.882, 3.638], [8.159, 2.706, 3.525], [7.846, 9.096, 1.046], [3.877, 10.034, 5.26], [7.008, 0.793, 2.806], [5.769, 4.971, 5.396], [7.318, 9.229, 4.676], [2.292, 0.699, 1.334], [4.15, 2.71, 6.112]], "Si": [[5.618, 6.816, 9.269], [9.422, 1.165, 9.465], [3.079, 5.023, 2.421], [1.717, 4.479, 7.961], [0.987, 4.874, 4.127], [5.618, 2.255, 6.838], [3.017, 6.566, 5.908], [6.739, 1.922, 3.974], [5.266, 4.442, 3.982], [9.776, 9.512, 7.253], [8.519, 1.44, 2.493], [8.473, 8.111, 4.7], [0.262, 9.419, 2.837], [7.002, 10.069, 6.019], [1.898, 1.116, 8.107], [9.15, 8.817, 0.088], [2.858, 7.003, 0.41], [4.258, 7.792, 3.005], [2.977, 0.038, 3.941], [5.153, 9.818, 8.313], [3.089, 2.966, 4.827], [5.467, 1.76, 9.999], [0.749, 7.945, 4.756], [3.406, 3.605, 9.978], [0.326, 6.865, 8.829], [0.772, 4.817, 0.678], [2.573, 8.685, 8.375], [8.199, 3.114, 0.1], [6.558, 5.063, 6.779], [8.327, 5.97, 0.538], [0.514, 2.407, 6.255], [6.233, 9.026, 0.887], [5.737, 4.591, 1.092], [4.415, 8.655, 5.896], [6.829, 6.698, 2.81], [9.385, 5.028, 6.327], [3.585, 9.901, 1.082]]}}, "notes_on_the_results": {"known_limit": "Over the 6 cells of amorphous Si₉₁B₉ oxynitride with 71% N, 3 of the 22 B atoms have only two neighbours. The learned potential's fast quench often leaves such atoms, so boron's coordination here, and the properties that depend on it, needn't be a real glass's."}, "run_times": ["melt and quench on the learned potential PET-MAD-S 1.6 (with VASP's single points, to correct its pressure), 6 runs (98 to 100 atoms): 4,266 to 7,765 s each on 4 vCPUs (AMD EPYC).", "r²SCAN+rVV10 relaxation in VASP, 6 runs (98 to 100 atoms): 158 to 350 s each on 16 vCPUs (AMD EPYC).", "r²SCAN response to a field in VASP, 4 runs (98 to 100 atoms): 655 to 765 s each on 16 vCPUs (AMD EPYC).", "r²SCAN+rVV10 force constants in VASP, 4 runs (98 to 100 atoms): 368 to 587 s each on 16 vCPUs (AMD EPYC, Intel Xeon).", "r²SCAN+rVV10 elastic constants in VASP, 6 runs (98 to 100 atoms): 485 to 1,038 s each on 16 vCPUs (AMD EPYC, Intel Xeon).", "HSE06 levels in VASP, 4 runs (98 to 100 atoms): 64 to 117 s each on 16 vCPUs (AMD EPYC, Intel Xeon).", "r²SCAN optical spectrum in VASP, 4 runs (98 to 100 atoms): 381 to 942 s each on 16 vCPUs (AMD EPYC)."]}